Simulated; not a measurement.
{"formula": "ZrSe5", "space_group": "Cmcm", "property": "relaxed structure and formation energy", "method": {"name": "r²SCAN+rVV10", "program": "dft", "known_error": "On layered crystals in our tests, it missed measured formation enthalpies by 0.08 eV per atom and volumes by 1.9% on average. Its competing phases and elements may have used any of our builds. Put on one zero, their energies agreed within 0.13 meV per atom in nine of ten, but about one magnetic run in fifty ended in another state."}, "notes": ["A learned potential took the relaxation's first steps, and DFT finished it. No distortion of lower symmetry was looked for, except any that an order of spins or orbitals brings, so the crystal may be unstable against one.", "The hull is built from a list of measured and predicted phases of these elements, in the same method. Most of those were relaxed by a learned potential and then loosely by DFT, which in a few left the potential's cell as it was.", "In our tests the cohesive energies of 22 transition metals missed by 0.4 eV per atom on average, and a compound carries its elements' errors in proportion.", "A label such as Se1 counts that element's sites, in the structure's order.", "The formation energy is relative to ω-Zr (lower in r²SCAN+rVV10 than its usual form) and trigonal Se.", "Our list of phases has no other structure of this formula, so none was compared."], "caution": "Some of these results are doubtful; see the notes after them.", "structure": {"cell": {"a": 3.705, "b": 13.807, "c": 12.355}, "sites": [["Zr", "4c", 0, 0.1762, 0.25], ["Se", "4c", 0, 0.8222, 0.25], ["Se", "8f", 0, 0.2825, 0.0601], ["Se", "8f", 0, 0.441, 0.6541]], "relaxed_in": "r²SCAN+rVV10", "before_relaxation": {"source": "a calculated one, made by putting other elements into a structure from the Materials Project or the Crystallography Open Database and relaxing it with the learned potential PET-OMat", "space_group": "Cmcm", "cell": {"a": 3.745, "b": 15, "c": 12.58}, "sites": [["Zr", "4c", 0, 0.1839, 0.25], ["Se", "4c", 0, 0.8177, 0.25], ["Se", "8f", 0, 0.2797, 0.0588], ["Se", "8f", 0, 0.4247, 0.655]]}}, "values": {"formation_energy_eV_per_atom": -0.792, "energy_above_hull_meV_per_atom": 37, "cohesive_energy_eV_per_atom": 4.04, "band_gap_eV": 0.0, "states_at_fermi_level_per_eV_per_atom": 0.009, "unenhanced_sommerfeld_coefficient_mJ_per_K2_per_mol_of_atoms": 0.02, "density_g_per_cm3": 5.11, "volume_Å3_per_atom": 26.33, "magnetic_order": "none", "dimensions_of_bonding": 2, "is_polar": false, "nearest_neighbours_Å": {"Se–Se": 2.37, "Zr–Se": 2.73}, "neighbours": {"Zr": "8 Se (4 at 2.73, 2 at 2.74 and 2 at 2.77 Å)", "Se1": "2 Zr at 2.74 Å (85° apart) and 4 Se at 3.04 Å", "Se2": "4 Se (2 at 2.54 and 2 at 3.04 Å) and 1 Zr at 2.77 Å", "Se3": "1 Se at 2.37 Å and 2 Zr at 2.73 Å"}, "shortest_distances_of_other_pairs_Å": {"Zr–Zr": 3.7}, "lowest_mixture_of_other_formulas": [{"formula": "ZrSe3", "space_group": "P2_1/m", "share_of_atoms": 0.667, "formation_energy_eV_per_atom": -1.243, "structure_is_from": "the Materials Project"}, {"formula": "Se", "share_of_atoms": 0.333}], "energy_above_that_mixture_meV_per_atom": 37}, "notes_on_the_results": {"notes": ["The states at the Fermi level are averaged over about 0.1 eV. The mesh of k-points doesn't resolve so few, so they and the Sommerfeld coefficient are only rough.", "Through its 8 Se, Zr shares faces with 2 Zr.", "The strongest bonds, judged by their lengths, form layers, and the shortest contact between those is Se–Se at 3.94 Å.", "No moments survive from a start with parallel spins.", "Any gap is under 0.05 eV, as the valence and conduction bands touch or nearly do.", "Its bands, in r²SCAN+rVV10, touch or overlap only slightly, and that functional can close a real gap."]}, "run_times": {"relaxation_and_ground_state": ["The learned potential PET-MAD, first guess at the structure, which DFT may not use (12 atoms): 25 s on 4 vCPUs (AMD EPYC).", "r²SCAN+rVV10 single point, 4 runs (12 atoms): from 8 s (48 k-points, light settings) to 27 s (160 k-points) on 4 vCPUs (AMD EPYC), summing to 70 s.", "r²SCAN+rVV10 relaxation, 2 runs (12 atoms): 13 s (80 k-points, 8 steps) and 17 s (180 k-points, 5 steps) on 16 vCPUs (AMD EPYC).", "r²SCAN+rVV10 single point with band energies, 7 runs (12 atoms, 80 k-points): from 8 s (bands at 29 k-points) to 26 s (bands at 443 k-points) on 16 vCPUs (AMD EPYC), summing to 90 s.", "Together these used 38 vCPU-minutes."]}}